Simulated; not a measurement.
{"formula": "C4H4BrN2O3Rb", "space_group": "P2_1/c", "property": "effective masses", "method": {"name": "r²SCAN+rVV10 without spin–orbit coupling or phonons, as the bare bands' conductivity masses, averaged over each edge's carriers at 300 K", "program": "The DFT code and BoltzTraP2 26.3.1"}, "notes": ["A carrier's mass is the harmonic mean over directions.", "The distance to the next band is the least at one k-point, among the states within 0.1 eV of the edge.", "A density-of-states mass gives the effective density of states at 300 K, and can lie under the conductivity mass where a band isn't parabolic.", "Values are capped at 50 mₑ. A heavier mass is only rough, and the interpolation's noise can make it far too light.", "Coordinates of k are in the reciprocal axes of the conventional cell.", "The remaining notes are on the crystal's structure and ground state.", "The gap in r²SCAN+rVV10 is typically 20 to 30% too narrow, by our tests."], "caution": "Some of these results are doubtful; see the notes after them.", "structure": {"cell": {"a": 8.805, "b": 8.785, "c": 13.134, "beta": 130.74}, "sites": [["Rb", "4e", 0.1536, 0.1094, 0.3722], ["C", "4e", 0.2254, 0.6398, 0.6629], ["C", "4e", 0.3313, 0.5108, 0.5541], ["C", "4e", 0.34, 0.7231, 0.1792], ["C", "4e", 0.3979, 0.7174, 0.0946], ["O", "4e", 0.1326, 0.634, 0.7023], ["O", "4e", 0.3535, 0.1094, 0.0171], ["O", "4e", 0.4578, 0.6022, 0.0789], ["N", "4e", 0.2416, 0.5138, 0.6084], ["N", "4e", 0.3923, 0.6466, 0.5407], ["H", "4e", 0.1892, 0.0897, 0.1125], ["H", "4e", 0.2645, 0.6179, 0.1681], ["H", "4e", 0.4826, 0.7282, 0.2837], ["H", "4e", 0.4675, 0.6395, 0.5054], ["Br", "4e", 0.1207, 0.1736, 0.6366]], "relaxed_in": "r²SCAN+rVV10", "starting_structure": "a measured one from the Crystallography Open Database"}, "values": {"electron_mass_mₑ": 8.1, "electron_masses_by_direction_mₑ": {"along b": 3.2, "at 5° from c": 20, "at 5° from the normal to the bc plane": "over 50"}, "electron_density_of_states_mass_mₑ": 9.6, "effective_density_of_conduction_states_at_300_K_per_cm3": 7.4e+20, "conduction_bottom_at": "Γ", "distance_to_the_next_conduction_band_eV": 0.0, "hole_mass_mₑ": 18, "hole_masses_by_direction_mₑ": {"at 4° from the normal to the bc plane": 9.2, "along b": 21, "at 4° from c": "over 50"}, "hole_density_of_states_mass_mₑ": 9.6, "effective_density_of_valence_states_at_300_K_per_cm3": 7.5e+20, "valence_top_at": "zone-boundary point k = (0.5, 0, 0)", "distance_to_the_next_valence_band_eV": 0.0}, "ground_state": {"method": "r²SCAN+rVV10", "program": "dft", "energy_above_hull_meV_per_atom": 83, "magnetic_order": "none"}, "notes_on_the_results": {"notes": ["The conduction band comes within 0.02 eV of its bottom at the zone-boundary point k = (0.5, 0, 0) too.", "Electrons, whose edge lies at Γ: 3.23 mₑ along b, 19.6 at 5° from c and 88 at 5° from the normal to the bc plane, with a harmonic mean of 8.07. Their band comes within 0.02 eV of that edge at the zone-boundary point k = (0.5, 0, 0), where the gap counts as direct. Their density-of-states mass, with all bands and valleys, is 9.56 mₑ. At the edge's own wavevector, the next band lies 0.08 eV higher. Among the states within 0.1 eV of the edge, that vertical distance falls to zero.", "Holes, whose edge lies at the zone-boundary point k = (0.5, 0, 0): 9.21 mₑ at 4° from the normal to the bc plane, 21.1 along b and 120 at 4° from c, with a harmonic mean of 18.3. Their density-of-states mass, with all bands and valleys, is 9.65 mₑ. At the edge's own wavevector, the next band lies 0.06 eV lower. Among the states within 0.1 eV of the edge, that vertical distance falls to zero."], "on_the_method": {"known_error": "We have no test on bands as narrow as its electrons' and holes', whose masses depend strongly on the functional, and whose real carriers often hop as small polarons."}}, "run_times": {"this_property": ["r²SCAN+rVV10 single point with band energies, 6 runs (60 atoms, 16 k-points): from 11 s (bands at 1 k-point) to 1.9 min (bands at 320 k-points) on 16 vCPUs (AMD EPYC), summing to 5.6 min.", "BoltzTraP2, band interpolation and Boltzmann transport (60 atoms, 14 bands, 267 irreducible k-points): 4 s on 4 vCPUs (Intel Xeon).", "Together these used 89 vCPU-minutes."]}}